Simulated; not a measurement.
{"formula": "YbB12", "space_group": "Fm-3m", "property": "electric field gradients and quadrupole couplings", "method": {"name": "r²SCAN", "program": "dft", "known_error": "In our tests on 74 crystals, none a known magnet or with a U, 83 quadrupole couplings lay typically 10% from the measured ones, but small ones can be far off, and in four salts with nearly degenerate d orbitals Fe's Mössbauer splittings were mostly 1.6 to 3 times too large."}, "notes": ["The gradients are for atoms at rest. Vzz is the tensor's principal value of largest size. A coupling is the size of eQVzz/h, for the isotope's tabulated quadrupole moment Q (Stone, IAEA, INDC(NDS)-0833, 2021).", "Spin–orbit coupling is left out, which can move the gradients at and beside Yb. In our tests it moved some heavy elements' by next to nothing, and Bi's in Bi₂Se₃ by over half.", "The gradients are those of the magnetic state, whose order, uneven filling of the orbitals or slight distortion can give a site a gradient or an asymmetry that the structure's symmetry forbids. Where it makes a site's atoms differ, the largest is given. An NQR line leaves out the hyperfine field of that order, which would split it.", "The remaining notes are on the crystal's structure and ground state.", "r²SCAN binds trivalent Yb too weakly, by about 0.6 eV for each Yb atom beyond its usual error, and divalent YbCl₂ by 0.4, in our tests against measurement. It also puts Yb's filled 4f levels too high, which narrows the gap of a compound of divalent Yb or closes it."], "caution": "Some of these results are doubtful; see the notes after them.", "structure": {"cell": {"a": 7.464}, "sites": [["Yb", "4a", 0, 0, 0], ["B", "48i", 0.5, 0.1688, 0.1688]], "relaxed_in": "r²SCAN", "starting_structure": "a measured one from the Crystallography Open Database"}, "values": {"sites": {"Yb": {"Vzz_1e21_V_per_m2": null}, "B": {"Vzz_1e21_V_per_m2": 1.23, "asymmetry": 0.91, "Vzz_axis": "along ⟨110⟩", "isotope": "11B", "quadrupole_coupling_size_MHz": 1.21, "highest_NQR_line_MHz": 0.685}}}, "ground_state": {"method": "r²SCAN", "program": "dft", "energy_above_hull_meV_per_atom": 33, "magnetic_order": "antiferromagnetic"}, "notes_on_the_results": {"notes": ["In 10²¹ V/m², Vzz comes out as −6.51 (asymmetry 0.00) at Yb. That isn't given as a value, since the f shell may be partly filled, and this calculation can't be relied on for which of its orbitals are filled.", "By Löwdin's projections, B's p orbital along the axis of Vzz holds 0.72 electrons, and the two across it 0.82 each on average. These counts move charge from anions to cations, so they compare only between sites with like neighbours, and to about 0.03 electron. In our tests an imbalance of under 0.2 electron followed the gradient poorly.", "Where the asymmetry is near 1, Vzz's sign and axis say little.", "The remaining notes are on the crystal's structure and ground state.", "DFT often gives a metal weak moments that the real one lacks, so this one's may not be real.", "Spin–orbit coupling takes the ground state's largest spin moment from 0.26 to 0.14 μB."]}, "run_times": {"this_property": ["r²SCAN single point with electric field gradients, 2 runs (26 atoms, spin-polarised): 15 s (256 k-points) and 23 s (500 k-points) on 16 vCPUs (AMD EPYC).", "r²SCAN single point (26 atoms, 512 k-points, spin-polarised): 32 s on 16 vCPUs (AMD EPYC).", "Together these used 19 vCPU-minutes."]}}